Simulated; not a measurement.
{"formula": "Hf3Zr3CuSb2", "space_group": "P-62m", "property": "Bader charges", "method": {"name": "r²SCAN, with Bader's analysis of the density", "program": "our DFT code", "known_error": "In our tests on over 100 crystals, our DFT code's and VASP's mean charges of an element differed by 0.01 e in the median, and by about 0.3 e at most, in perchlorates, where our DFT code's match a calculation with all the electrons."}, "notes": ["A Bader charge is not an oxidation state: in a salt it's usually smaller, and in an alloy it also counts how the atoms share the space.", "Our own script averages the atoms' charges, and gives any maximum of the density on a bond between two like atoms of a non-metal or metalloid to those atoms.", "Electrons between the atoms, as in an electride, count as an atom's unless the density has a maximum there.", "The values leave out spin–orbit coupling."], "structure": {"cell": {"a": 7.658, "c": 3.752}, "sites": [["Hf", "3f", 0.2391, 0, 0], ["Zr", "3g", 0.5974, 0, 0.5], ["Cu", "1b", 0, 0, 0.5], ["Sb", "2c", "1/3", "2/3", 0]], "relaxed_in": "r²SCAN", "starting_structure": "a calculated one from the Open Quantum Materials Database"}, "values": {"mean_charges_e": {"Hf": 0.9, "Zr": 1.04, "Cu": -2.09, "Sb": -1.86}, "mean_basin_volumes_Å3": {"Hf": 18.4, "Zr": 17.8, "Cu": 21.2, "Sb": 30.4}}, "ground_state": {"method": "r²SCAN", "program": "our DFT code", "energy_above_hull_meV_per_atom": 0, "magnetic_order": "none"}, "run_times": {"this_property": ["Our DFT code, r²SCAN single point with Bader charges (9 atoms, 637 k-points): 59 s on 4 vCPUs (AMD EPYC)."]}}